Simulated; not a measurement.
{"formula": "Sr2CuGaO3S", "space_group": "P4/nmm", "property": "point defect", "of": {"defect": "F on O's site", "site": ["O", "2c", 0.25, 0.25, 0.5693]}, "method": {"name": "DD-RSH-CAM supercell at one k-point, with the atoms held where r²SCAN left them after a search in PBEsol, and corrected for its size", "program": "VASP 6.6.1, with our DFT code for the band gap and the permittivities, and pydefect 0.10.1 for the correction", "known_error": "Seventeen donors' levels were 0.19 eV from measured ones on average, but the six deeper than 0.1 eV were 0.4 off and the worst 1.7."}, "notes": ["Charges from +1 to −1 were calculated, in a supercell of 128 atoms whose images lie 10.9 Å apart. There, at one mean-value k-point, away from Γ, VASP relaxed eleven defect structures with PBEsol, and then, with r²SCAN, the best at each charge that the defect held. A relaxation stops, often at its first step in the second functional, once it is predicted to gain under 4 meV more in the first or 8 meV in the second, and that gain is counted. One that runs out of steps may have up to 50 meV left. The size correction (after Kumagai and Oba) uses a static permittivity of 13.2 to 16.0 by axis. Of two sites it is on the one that is lowest at a charge of +1, by 0.04 eV in PBEsol. Its other charges were started only there, and on another site its levels may differ.", "The remaining notes are on the crystal's structure and ground state.", "r²SCAN puts Cu's and Ag's filled d levels too high, so such a compound's gap is typically 0.8 to 1.5 eV too narrow, and can close."], "caution": "Some of these results are doubtful; see the notes after them.", "structure": {"origin_choice": 2, "cell": {"a": 3.858, "c": 15.749}, "sites": [["Sr", "2c", 0.25, 0.25, 0.1843], ["Sr", "2c", 0.25, 0.25, 0.4133], ["Cu", "2a", 0.75, 0.25, 0], ["Ga", "2c", 0.25, 0.25, 0.6884], ["O", "2c", 0.25, 0.25, 0.5693], ["O", "4f", 0.75, 0.25, 0.2884], ["S", "2c", 0.25, 0.25, 0.9099]], "relaxed_in": "r²SCAN", "starting_structure": "a calculated one from the Materials Project"}, "values": {"host_band_gap_eV": 3.09, "stable_charges": [1, -1], "further_charges_may_be_stable": true, "transition_levels": [{"charges": "+1/-1", "above_valence_band_eV": 2.85, "below_conduction_band_eV": 0.24}]}, "ground_state": {"method": "r²SCAN", "program": "our DFT code", "energy_above_hull_meV_per_atom": 15, "magnetic_order": "none"}, "notes_on_the_results": {"notes": ["VASP then ran DD-RSH-CAM on three of the defect's structures and on the perfect cell, with the atoms held. Those are the states that were stable in r²SCAN or might become so, and the hybrid hasn't tested any other charge. The valence-band top is the perfect cell's highest level, moved by r²SCAN's step from its k-point to the true top, and the gap of 3.1 eV is DD-RSH-CAM's by our DFT code. DD-RSH-CAM's share of exact exchange falls from 100% at short range to 20% at long range, which is the inverse of the crystal's electronic permittivity, and is half way between at 0.3 Å. In our tests DD-RSH-CAM gives Cu₂O its measured gap, but makes those of CuCl, CuBr and CuI 0.5 to 0.8 eV too wide.", "As the Fermi level rises through the gap, the defect's charge goes from +1 to −1. (+1/−1) lies 2.85 eV above the valence-band top and 0.24 eV below the conduction-band bottom. It takes more than one electron at once (negative U), and there the charge 0 lies 0.22 eV higher by a hydrogen-like estimate.", "Counting from the valence-band top, the study from r²SCAN's energies, in HSE06's gap of 2.1 eV, has (+1/0) shallow, about 0.019 eV from the conduction-band bottom by a hydrogen-like model.", "At a charge of +1, it has 1 Ga at 2.07 Å and 5 Sr at 2.56 to 2.82 Å, where O had 1 Ga at 1.88 Å and 5 Sr at 2.46 to 2.74 Å. At a charge of −1, it has 4 Sr at 2.34 to 2.49 Å and 3 O at 2.61 to 2.67 Å, where O had 1 Ga at 1.88 Å and 5 Sr at 2.46 to 2.74 Å (of which 2 Sr are now 4.44 Å away and 1 Ga is now 3.08 Å away), and lies 2.0 Å off the site.", "At a charge of −1 the extra electrons spread widely from each of the search's usual starting structures that settled in PBEsol, whose conduction band lies too low. So three distorted starting structures were relaxed again at a k-point where that band lies 1.00 eV higher. The lowest structure that kept those electrons localised was relaxed in r²SCAN at the usual k-point, and kept them there too.", "At a charge of −1 it has moved so far that it is really an interstitial beside a vacancy. Only the nearest neighbours are listed, so longer bonds may be left out.", "A charge of 0 came out stable in r²SCAN, and here its energy is only an estimate, so the level that skips it may be false."]}, "run_times": {"this_property": ["Our DFT code, r²SCAN DFPT permittivity and Born charges with their ground state (16 atoms, 98 k-points, further k-points of its own for the field's response): 48 s on 16 vCPUs (AMD EPYC).", "Our DFT code, RPA@r²SCAN dielectric matrix at one q-point with its ground state (16 atoms, 4 k-points, 978 empty bands, 150 eV screening cutoff): 30 s on 16 vCPUs (AMD EPYC).", "Our DFT code, DD-RSH-CAM single point (16 atoms, 98 k-points): 1.9 min on 16 vCPUs (AMD EPYC).", "Our DFT code, r²SCAN single point (16 atoms, 36 k-points): 10 s on 4 vCPUs (AMD EPYC).", "Our DFT code, HSE06 single point (16 atoms, 98 k-points): 77 s on 16 vCPUs (AMD EPYC).", "Our DFT code, r²SCAN single point with band energies (16 atoms, 98 k-points, bands at 4 k-points): 14 s on 4 vCPUs (AMD EPYC).", "Our DFT code, r²SCAN DFPT Γ-point phonons, permittivity and Born charges with their ground state (16 atoms, 98 k-points, further k-points of its own for the field's response): 64 s on 16 vCPUs (AMD EPYC).", "pydefect, finite-size charge corrections, 14 runs: 2 to 3 s each on 4 vCPUs (AMD EPYC), summing to 34 s.", "Its runs, timed or not, include those on the perfect crystal, and the semilocal search for the defect's structures."]}}